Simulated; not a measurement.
{"formula": "Y5Ni2Ge", "space_group": "I4/mcm", "property": "electric field gradients and quadrupole couplings", "method": {"name": "r²SCAN", "program": "our DFT code", "known_error": "In our tests on 74 crystals, 83 quadrupole couplings of various elements lay typically 10% from the measured ones, and within 25% four times in five, though small ones can be far off."}, "notes": ["The gradients are for atoms at rest. Vzz is the tensor's principal value of largest size. A coupling is the size of eQVzz/h, for the isotope's tabulated quadrupole moment Q (Stone, IAEA, INDC(NDS)-0833, 2021). A site's number counts its element's sites in the structure's order.", "The gradient at Ni is less sure than the known error says. In our repeats of gradients over 0.3 × 10²¹ V/m² that passed our other checks, our DFT code's and VASP's sizes differed by over a quarter at 17 of 48 sites of Ni and 12 of 44 of Ir, against 4% of all others."], "caution": "Some of these results are doubtful; see the notes after them.", "values": {"sites": {"Y1": {"Vzz_1e21_V_per_m2": 1.51, "asymmetry": 0.0}, "Y2": {"Vzz_1e21_V_per_m2": -2.28, "asymmetry": 0.69}, "Ni": {"Vzz_1e21_V_per_m2": -4.05, "asymmetry": 0.58, "isotope": "61Ni", "quadrupole_coupling_size_MHz": 15.9, "highest_NQR_line_MHz": 8.36}, "Ge": {"Vzz_1e21_V_per_m2": -1.53, "asymmetry": 0.0, "Vzz_axis": "along c (towards a neighbouring Y)", "isotope": "73Ge", "quadrupole_coupling_size_MHz": 7.27, "highest_NQR_line_MHz": 1.21}}}, "structure": {"cell": {"a": 7.566, "c": 12.999}, "sites": [["Y", "4c", 0, 0, 0], ["Y", "16l", 0.1616, 0.6616, 0.1409], ["Ni", "8h", 0.3743, 0.8743, 0], ["Ge", "4a", 0, 0, 0.25]], "relaxed_in": "r²SCAN", "starting_structure": "a calculated one from the Alexandria database"}, "ground_state": {"method": "r²SCAN", "program": "our DFT code", "energy_above_hull_meV_per_atom": 40, "magnetic_order": "none"}, "notes_on_the_results": {"notes": ["By Löwdin's projections, Ge's p orbital along the axis of Vzz holds 1.16 electrons, and the two across it 1.13 each on average. These counts move charge from anions to cations, so they compare only between sites with like neighbours, and to about 0.03 electron. In our tests an imbalance of under 0.2 electron followed the gradient poorly.", "At Y1, Y2 and Ni, a coarser mesh of k-points may change the gradient by up to a quarter, or by 0.04 × 10²¹ V/m² where it is small."]}, "run_times": {"this_property": ["Our DFT code, r²SCAN single point with electric field gradients (16 atoms, 600 k-points): 22 s on 16 vCPUs (Intel Xeon).", "Our DFT code, r²SCAN single point with electric field gradients (16 atoms, 245 k-points): 36 s on 4 vCPUs (Intel Xeon).", "Our DFT code, r²SCAN single point (16 atoms, 245 k-points): 36 s on 4 vCPUs (Intel Xeon).", "Together these used 11 vCPU-minutes."]}}